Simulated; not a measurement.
{"formula": "K2TlGa3F12", "space_group": "R-3m", "property": "spin–orbit splittings at the band edges", "method": {"name": "r²SCAN with spin–orbit coupling", "program": "dft", "known_error": "In our tests on 11 semiconductors with no atom heavier than tellurium, r²SCAN's split-off energies were typically 5% under the measured ones (in Carrier and Wei, arXiv:cond-mat/0403409), while its gaps are usually too narrow, and its spin splittings have had only one test against measurement (Sakano et al., arXiv:1205.3005)."}, "notes": ["The bands, and so the gap, were made self-consistent with spin–orbit coupling, with no atom moved.", "The crystal has an inversion, which with time reversal keeps every level twofold, so no band's spins are split.", "Coordinates of k are in the reciprocal axes of the conventional cell.", "The remaining notes are on the crystal's structure and ground state.", "Without spin–orbit coupling, the gap in r²SCAN of a halide of Tl or Pb is typically about 10% too narrow."], "values": {"r²SCAN_gap_without_the_coupling_eV": 5.02, "r²SCAN_gap_with_the_coupling_eV": 4.99, "valence_top_at": "near k = (0.25, 0.42, 0.71)", "conduction_bottom_at": "near k = (0, 0, 1)", "valence_spin_splitting_meV": 0, "valence_spin_splitting_coefficient_α_eV_Å": 0, "conduction_spin_splitting_meV": 0, "conduction_spin_splitting_coefficient_α_eV_Å": 0}, "structure": {"cell": {"a": 7.319, "c": 17.86}, "sites": [["K", "6c", 0, 0, 0.3752], ["Tl", "3a", 0, 0, 0], ["Ga", "9d", 0.5, 0, 0.5], ["F", "18h", 0.1282, 0.8718, 0.1488], ["F", "18h", 0.1374, 0.8626, 0.7335]], "relaxed_in": "r²SCAN", "starting_structure": "a calculated one from the Alexandria database"}, "ground_state": {"method": "r²SCAN", "program": "dft", "energy_above_hull_meV_per_atom": 30, "magnetic_order": "none"}, "notes_on_the_results": {"notes": ["Without the coupling, neither edge is a threefold level that lies clear of the other bands, so no split-off energy is given."]}, "run_times": {"this_property": ["r²SCAN+SOC single point with band energies (18 atoms, 50 k-points, with a search for the band edges over many further k-points): 25 s on 16 vCPUs (Intel Xeon)."]}}